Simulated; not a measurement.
{"formula": "C8H5LiO4", "space_group": "P2_1/c", "property": "band gap", "method": {"name": "HSE06, without phonons or spin–orbit coupling, but for the values that name the coupling", "program": "dft", "known_error": "In our tests on crystals other than halides to which it gave 4 to 6 eV, HSE06 missed 14 measured band gaps by 0.4 eV on average, nearly always too narrow, and 28 edges of absorption by as much, either way."}, "notes": ["HSE06's band edges were sought on its k-mesh, at points where the ground state's bands lie at or near their edges, and where its own levels pointed to a narrower gap. So a place that symmetry doesn't fix is usually taken from those bands, and is only rough.", "Coordinates of k are in the reciprocal axes of the conventional cell."], "caution": "The crystal's structure or ground state is in some doubt; see the notes after the results.", "structure": {"cell": {"a": 5.036, "b": 15.908, "c": 8.291, "beta": 88.6}, "sites": [["Li", "4e", 0.1996, 0.052, 0.0421], ["H", "4e", 0.0499, 0.1876, 0.1451], ["H", "4e", 0.0837, 0.5521, 0.9477], ["H", "4e", 0.1574, 0.1636, 0.694], ["H", "4e", 0.4213, 0.0397, 0.7504], ["H", "4e", 0.4336, 0.2383, 0.3265], ["C", "4e", -0.0019, 0.68, 0.8885], ["C", "4e", 0.0598, 0.7362, 0.4158], ["C", "4e", 0.1349, 0.6173, 0.9673], ["C", "4e", 0.2664, 0.7146, 0.5172], ["C", "4e", 0.3295, 0.6245, 0.5486], ["C", "4e", 0.3382, 0.6382, 0.0719], ["C", "4e", 0.4084, 0.7221, 0.093], ["C", "4e", 0.4655, 0.5731, 0.1709], ["O", "4e", 0.1631, 0.5692, 0.5113], ["O", "4e", 0.3446, 0.0878, 0.2428], ["O", "4e", 0.351, 0.4989, 0.1643], ["O", "4e", 0.4489, 0.1074, 0.8892]], "relaxed_in": "r²SCAN+rVV10", "starting_structure": "a measured one from the Crystallography Open Database"}, "values": {"band_gap_eV": 4.23, "gap_type": "indirect", "valence_top_at": "zone-boundary point k = (0.5, 0, 0)", "conduction_bottom_at": "near k = (0.13, 0, −0.38)", "least_direct_gap_eV": 4.34, "least_direct_gap_at": "near k = (0.5, 0, 0.25)", "band_gap_with_spin_orbit_eV": 4.23}, "ground_state": {"method": "r²SCAN+rVV10", "program": "dft", "energy_above_hull_meV_per_atom": 156, "band_gap_eV": 3.49, "magnetic_order": "none"}, "notes_on_the_results": {"notes": ["Spin–orbit coupling doesn't change the gap in r²SCAN on this structure, and so is taken not to change HSE06's.", "The remaining notes are on the crystal's structure and ground state.", "Its volume ends 5% smaller than in the measured structure from which it began."]}, "run_times": {"this_property": ["HSE06 single point with band energies (72 atoms, 8 k-points, bands at 6 k-points): 28 s on 32 vCPUs (AMD EPYC).", "r²SCAN single point, 2 runs (72 atoms): 10 s (16 k-points) and 17 s (64 k-points) on 16 vCPUs (AMD EPYC).", "r²SCAN single point with band energies, 3 runs (72 atoms, 16 k-points): from 23 s (bands at 47 k-points) to 26 s (bands at 45 k-points) on 16 vCPUs (AMD EPYC), summing to 74 s.", "r²SCAN+SOC single point with band energies (72 atoms, 16 k-points, with a search for the band edges over many further k-points): 28 s on 16 vCPUs (AMD EPYC).", "Together these used 49 vCPU-minutes.", "Of these, the runs added for a study of the band edges with spin–orbit coupling (methods run: r²SCAN, r²SCAN+SOC) used 34 vCPU-minutes.", "A calculation may also rest on runs that weren't added for it."]}}